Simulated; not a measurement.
{"formula": "CdZn3Se4", "space_group": "P-43m", "property": "point defect", "of": {"defect": "Li on Cd's site"}, "method": {"name": "DD-RSH-CAM supercell at one k-point, with the atoms held where r²SCAN left them after a search in PBEsol, and corrected for its size", "program": "VASP 6.6.1, with our DFT code for the band gap and the permittivities, and pydefect 0.10.1 for the correction", "known_error": "Four deep acceptors' levels were 0.4 to 1.2 eV deeper than measured."}, "notes": ["Charges from +1 to −1 were calculated, in a supercell of 48 atoms whose images lie 10.0 Å apart. There, at one mean-value k-point, away from Γ, VASP relaxed ten defect structures with PBEsol, and then, with r²SCAN, the best at each charge that the defect held. A relaxation stops, often at its first step in the second functional, once it is predicted to gain under 4 meV more in the first or 8 meV in the second, and that gain is counted. One that runs out of steps may have up to 50 meV left. The size correction (after Kumagai and Oba) uses a static permittivity of 9.7.", "This Li has no valence electron left to give once the defect's charge is −1, so at +1 the further holes are on the host's atoms. Only the nearest neighbours are listed, so longer bonds may be left out.", "The remaining notes are on the crystal's structure and ground state.", "The gap in r²SCAN is typically 20 to 30% too narrow, by our tests."], "caution": "Some of these results are doubtful; see the notes after them.", "values": {"host_band_gap_eV": 2.7, "stable_charges": [1, -1], "further_charges_may_be_stable": true, "transition_levels": [{"charges": "+1/-1", "above_valence_band_eV": 0.39, "below_conduction_band_eV": 2.31}]}, "structure": {"cell": {"a": 5.783}, "sites": [["Cd", "1a", 0, 0, 0], ["Zn", "3c", 0, 0.5, 0.5], ["Se", "4e", 0.2615, 0.2615, 0.2615]], "relaxed_in": "r²SCAN", "starting_structure": "a calculated one from the Materials Project"}, "ground_state": {"method": "r²SCAN", "program": "our DFT code", "energy_above_hull_meV_per_atom": 14, "magnetic_order": "none"}, "notes_on_the_results": {"notes": ["VASP then ran DD-RSH-CAM on three of the defect's structures and on the perfect cell, with the atoms held. Those are the states that were stable in r²SCAN or might become so, and the hybrid hasn't tested any other charge. The valence-band top is the perfect cell's highest level, moved by r²SCAN's step from its k-point to the true top, and the gap of 2.7 eV is DD-RSH-CAM's by our DFT code. DD-RSH-CAM's share of exact exchange falls from 100% at short range to 16% at long range, which is the inverse of the crystal's electronic permittivity, and is half way between at 0.4 Å.", "As the Fermi level rises through the gap, the defect's charge goes from +1 to −1. (+1/−1) lies 0.39 eV above the valence-band top and 2.31 eV below the conduction-band bottom. It takes more than one electron at once (negative U), and there the charge 0 lies 0.22 eV higher.", "Counting from the valence-band top, the study from r²SCAN's energies, in HSE06's gap of 2.1 eV, has (0/−1) at 0.16 eV. That puts (0/−1) 1.94 eV below HSE06's conduction-band bottom. That study's energy at a charge of 0 isn't plain r²SCAN's, whose self-interaction tends to spread a carrier. The trapped hole's energy is taken from its orbital, as calculated in the same structure without that carrier.", "At a charge of −1, it has 4 Se at 2.50 Å, where Cd had 4 Se at 2.62 Å. At a charge of +1, it has 4 Se at 2.38 to 2.52 Å, where Cd had 4 Se at 2.62 Å, and lies 0.4 Å off the site, and 2 Se atoms have moved 1.0 Å off their sites, and two Se have formed a bond of 2.43 Å.", "No starting structure put a second hole into the first one's distortion, so a state with two may lie lower than any here, which would deepen its level or add one.", "The remaining notes are on the crystal's structure and ground state.", "Learned potentials relaxed some other structures of this formula and put them higher, and DFT didn't calculate them, so one may still be lower."]}, "run_times": {"this_property": ["Our DFT code, r²SCAN DFPT permittivity and Born charges with their ground state (8 atoms, 5×5×5 k-mesh, 7×7×7 k-mesh for the density and further k-points of its own for the field's response): 71 s on 4 vCPUs (AMD EPYC).", "Our DFT code, RPA@r²SCAN dielectric matrix at one q-point with its ground state (8 atoms, 4 k-points, 807 empty bands, 150 eV screening cutoff): 13 s on 16 vCPUs (AMD EPYC).", "Our DFT code, DD-RSH-CAM single point (8 atoms, 54 k-points): 25 s on 16 vCPUs (AMD EPYC).", "Our DFT code, r²SCAN single point (8 atoms, 54 k-points): 6 s on 4 vCPUs (Intel Xeon).", "Our DFT code, HSE06 single point (8 atoms, 54 k-points): 16 s on 16 vCPUs (Intel Xeon).", "Our DFT code, r²SCAN single point with band energies (8 atoms, 5×5×5 k-mesh, bands at 4 k-points): 6 s on 4 vCPUs (Intel Xeon).", "Our DFT code, r²SCAN DFPT Γ-point phonons, permittivity and Born charges with their ground state (8 atoms, 5×5×5 k-mesh, 7×7×7 k-mesh for the density and further k-points of its own for the field's response): 54 s on 16 vCPUs (Intel Xeon).", "pydefect, finite-size charge corrections, 17 runs: 2 to 3 s each on 4 vCPUs, summing to 40 s.", "Its runs, timed or not, include those on the perfect crystal, and the semilocal search for the defect's structures."]}}